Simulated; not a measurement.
{"formula": "Zr3Rh2PdZnIn2", "space_group": "Amm2", "property": "relaxed structure and formation energy", "method": {"name": "r²SCAN", "program": "dft", "known_error": "On alloys and other crystals with few anions or none in our tests, it missed measured formation enthalpies by 0.05 eV per atom and volumes by 1.5% on average. Its competing phases and elements may have used any of our builds. Put on one zero, their energies agreed within 0.13 meV per atom in nine of ten, but about one magnetic run in fifty ended in another state."}, "notes": ["A learned potential took the relaxation's first steps, and DFT finished it. No distortion of lower symmetry was looked for, except any that an order of spins or orbitals brings, so the crystal may be unstable against one.", "The hull is built from a list of measured and predicted phases of these elements, in the same method. Most of those were relaxed by a learned potential and then loosely by DFT, which in a few left the potential's cell as it was.", "In our tests the cohesive energies of 22 transition metals missed by 0.4 eV per atom on average, and a compound carries its elements' errors in proportion.", "The states at the Fermi level are averaged over about 0.1 eV.", "A label such as Zr1 counts that element's sites, in the structure's order.", "Our list of phases has no other structure of this formula, so none was compared."], "values": {"formation_energy_eV_per_atom": -0.714, "energy_above_hull_meV_per_atom": 9, "cohesive_energy_eV_per_atom": 4.97, "band_gap_eV": 0.0, "states_at_fermi_level_per_eV_per_atom": 0.65, "unenhanced_sommerfeld_coefficient_mJ_per_K2_per_mol_of_atoms": 1.54, "density_g_per_cm3": 8.85, "volume_Å3_per_atom": 18.36, "magnetic_order": "none", "dimensions_of_bonding": 3, "is_polar": true, "nearest_neighbours_Å": {"Pd–Zn": 2.55, "Pd–In": 2.69, "Rh–Zn": 2.69, "Zr–Rh": 2.75}, "neighbours": {"Zr1": "4 Rh at 2.81 Å, 2 Zn at 2.83 Å, 4 In at 3.22 Å, 1 Pd at 3.32 Å and 2 Zr at 3.41 Å", "Zr2": "4 Rh (2 at 2.75 and 2 at 2.98 Å), 1 Pd at 2.88 Å, 4 In (2 at 3.05 and 2 at 3.21 Å), 2 Zn at 3.08 Å and 2 Zr at 3.41 Å", "Rh": "1 Zn at 2.69 Å, 6 Zr (2 at 2.75, 2 at 2.81 and 2 at 2.98 Å) and 2 In at 2.79 and 2.80 Å", "Pd": "2 Zn at 2.55 Å, 4 In at 2.69 Å and 3 Zr (2 at 2.88 and 1 at 3.32 Å)", "Zn": "2 Pd at 2.55 Å, 2 Rh at 2.69 Å and 6 Zr (2 at 2.83 and 4 at 3.08 Å)", "In": "2 Pd at 2.69 Å, 2 Rh at 2.79 and 2.80 Å, 6 Zr (2 at 3.05, 2 at 3.21 and 2 at 3.22 Å) and 3 In (2 at 3.41 and 1 at 3.43 Å)"}, "shortest_distances_of_other_pairs_Å": {"Rh–Rh": 3.41, "Pd–Pd": 3.41, "Zn–Zn": 3.41, "Zn–In": 3.53}, "lowest_mixture_of_other_formulas": [{"formula": "ZrPdIn", "space_group": "P-62c", "share_of_atoms": 0.333, "formation_energy_eV_per_atom": -0.683, "structure_is_from": "our own calculations"}, {"formula": "Zr3Rh2In3", "space_group": "P-62m", "share_of_atoms": 0.296, "formation_energy_eV_per_atom": -0.697, "structure_is_by_analogy": true}, {"formula": "ZrRhZn", "space_group": "Cmcm", "share_of_atoms": 0.222, "formation_energy_eV_per_atom": -0.735, "structure_is_from": "Alexandria"}, {"formula": "ZrRh2Zn", "space_group": "Fm-3m", "share_of_atoms": 0.148, "formation_energy_eV_per_atom": -0.848, "structure_is_from": "the Materials Project"}], "energy_above_that_mixture_meV_per_atom": 9}, "structure": {"cell": {"a": 3.411, "b": 12.958, "c": 7.478}, "sites": [["Zr", "2a", 0, 0, 0], ["Zr", "4d", 0, 0.194, 0.3675], ["Rh", "4e", 0.5, 0.1653, 0.084], ["Pd", "2a", 0, 0, 0.5566], ["Zn", "2b", 0.5, 0, 0.3023], ["In", "4e", 0.5, 0.1322, 0.7153]], "relaxed_in": "r²SCAN", "before_relaxation": {"source": "a calculated one from the Open Quantum Materials Database", "space_group": "Amm2", "cell": {"a": 3.42, "b": 13.093, "c": 7.546}, "sites": [["Zr", "2a", 0, 0, 0], ["Zr", "4d", 0, 0.1939, 0.3683], ["Rh", "4e", 0.5, 0.165, 0.0845], ["Pd", "2a", 0, 0, 0.5591], ["Zn", "2b", 0.5, 0, 0.3029], ["In", "4e", 0.5, 0.133, 0.716]]}}, "notes_on_the_results": {"notes": ["The formation energy is relative to ω-Zr (lower in r²SCAN than its usual form), fcc Rh, fcc Pd (ferromagnetic in r²SCAN, unlike the real metal; the moments lower that metal by about 10 meV per Pd atom), hcp Zn and tetragonal In.", "No lower state came from starting with parallel or opposed spins."]}, "run_times": {"relaxation_and_ground_state": ["The learned potential PET-MAD, first guess at the structure, which DFT may not use (9 atoms): 13 s on 4 vCPUs (AMD EPYC).", "r²SCAN single point, 8 runs (9 atoms): from 12 s (192 k-points, light settings) to 31 s (540 k-points) on 4 vCPUs (AMD EPYC), summing to 2.9 min.", "r²SCAN single point, 4 runs (18 atoms, spin-polarised, light settings): from 15 s to 23 s (both of those: 120 k-points) on 16 vCPUs (AMD EPYC), summing to 78 s.", "r²SCAN relaxation, 2 runs (9 atoms, 6 steps): 17 s (275 k-points) and 33 s (540 k-points) on 16 vCPUs (AMD EPYC).", "r²SCAN single point with band energies (9 atoms, 288 k-points, bands at 228 k-points): 20 s on 16 vCPUs (AMD EPYC).", "Together these used 52 vCPU-minutes."]}}